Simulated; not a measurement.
{"formula": "SrAu8Bi3", "space_group": "R3m", "property": "Mössbauer parameters", "of": {"nucleus": "197Au"}, "method": {"name": "r²SCAN", "program": "dft", "known_error": "Those of linear gold(I) were 11 to 38% too small, and those of square-planar gold(III) up to 1.9 mm/s off, most of all where the measured one is near zero."}, "notes": ["Spin–orbit coupling is left out, which can move the gradients at and beside Au and Bi. In our tests it moved some heavy elements' by next to nothing, and Bi's in Bi₂Se₃ by over half."], "structure": {"cell": {"a": 5.697, "c": 28.08}, "sites": [["Sr", "3a", 0, 0, 0], ["Au", "3a", 0, 0, 0.1901], ["Au", "3a", 0, 0, 0.6885], ["Au", "9b", 0.1662, 0.8338, 0.273], ["Au", "9b", 0.1675, 0.8325, 0.7719], ["Bi", "3a", 0, 0, 0.3869], ["Bi", "3a", 0, 0, 0.5044], ["Bi", "3a", 0, 0, 0.8697]], "relaxed_in": "r²SCAN", "starting_structure": "a calculated one from the Alexandria database"}, "values": {"sites": {"Au1": {"isomer_shift_mm_per_s": null, "quadrupole_splitting_mm_per_s": -2.42, "Vzz_1e21_V_per_m2": -22.8, "asymmetry": 0, "Vzz_axis": "along c"}, "Au2": {"isomer_shift_mm_per_s": null, "quadrupole_splitting_mm_per_s": -2.79, "Vzz_1e21_V_per_m2": -26.3, "asymmetry": 0, "Vzz_axis": "along c"}, "Au3": {"isomer_shift_mm_per_s": null, "quadrupole_splitting_mm_per_s": -2.86, "Vzz_1e21_V_per_m2": -26.7, "asymmetry": 0.24, "Vzz_axis": "at 34° to its shortest bond (to Au)"}, "Au4": {"isomer_shift_mm_per_s": null, "quadrupole_splitting_mm_per_s": -2.33, "Vzz_1e21_V_per_m2": -21.8, "asymmetry": 0.17, "Vzz_axis": "at 33° to its shortest bond (to Au)"}}}, "ground_state": {"method": "r²SCAN", "program": "dft", "energy_above_hull_meV_per_atom": 37, "magnetic_order": "none"}, "notes_on_the_results": {"notes": ["The parameters are for atoms at rest. Velocities are for the γ ray of 77.3 keV. The splitting has the sign of eQVzz, for the ground level's tabulated quadrupole moment Q of +547 mb (Stone, IAEA, INDC(NDS)-0833, 2021). A site's number counts its element's sites in the structure's order.", "At Au1 the isomer shift comes out as +0.42 mm/s.", "At Au2 the isomer shift comes out as +1.55 mm/s.", "At Au3 the isomer shift comes out as +1.42 mm/s.", "At Au4 the isomer shift comes out as +0.45 mm/s.", "By Löwdin's projections in the DFT code, Au1's d orbitals hold 9.75 electrons, and dxy + dx²−y² − (dxz + dyz)/2 − dz² is +0.01, with z along the axis of Vzz; Au2's d orbitals hold 9.73 electrons, and dxy + dx²−y² − (dxz + dyz)/2 − dz² is +0.03, with z along the axis of Vzz; Au3's d orbitals hold 9.73 electrons, and dxy + dx²−y² − (dxz + dyz)/2 − dz² is +0.03, with z along the axis of Vzz. These counts move charge from anions to cations, so they compare only between sites with like neighbours, and to about 0.03 electron. A positive imbalance makes Vzz more positive, but uneven p orbitals, which aren't counted, often outweigh it.", "The isomer shift is against a source in Pt, from the density at the nucleus by a straight line that is fitted to the measured shifts of 12 sites. It misses those by nearly a fifth of their range, so the shift isn't given as a value."]}, "run_times": {"this_property": ["r²SCAN single point with electric field gradients (12 atoms, 864 k-points): 71 s on 4 vCPUs (Intel Xeon).", "r²SCAN single point with electric field gradients on a coarser k-mesh as a check (12 atoms, 392 k-points): 47 s on 4 vCPUs (Intel Xeon).", "r²SCAN single point (12 atoms, 392 k-points): 64 s on 4 vCPUs (AMD EPYC).", "Together these used 12 vCPU-minutes."]}}